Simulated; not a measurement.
{"formula": "CdZn3Se4", "space_group": "P-4m2", "property": "pair of antisites", "of": {"defect": "Cd and Zn on each other's sites", "charge": 0}, "method": {"name": "r²SCAN+rVV10 supercell, relaxed in a fixed cell", "program": "dft", "known_error": "It wasn't checked against measurement; in our tests larger cells changed it by up to 0.52 eV, and may change it by more where the two atoms aren't neighbours or leave their sites."}, "notes": ["Two nearby atoms of unlike elements, from among Cd and Zn, were exchanged in a supercell of 64 atoms that repeats every 11.5 Å, and all atoms were relaxed in the fixed cell.", "Only the neutral defect was calculated, though in a crystal with a gap a charged one may cost less.", "An element's sites are numbered in the order in which the structure lists them.", "The remaining notes are on the crystal's structure and ground state.", "The gap in r²SCAN+rVV10 is typically 20 to 30% too narrow, by our tests."], "structure": {"cell": {"a": 4.051, "c": 11.604}, "sites": [["Cd", "1a", 0, 0, 0], ["Zn", "1d", 0, 0, 0.5], ["Zn", "2f", 0.5, 0.5, 0.2616], ["Se", "2g", 0, 0.5, 0.1432], ["Se", "2g", 0, 0.5, 0.6192]], "relaxed_in": "r²SCAN+rVV10", "starting_structure": "a calculated one from the Alexandria database"}, "values": {"energy_to_exchange_two_nearby_atoms_eV": 0.01}, "ground_state": {"method": "r²SCAN+rVV10", "program": "dft", "energy_above_hull_meV_per_atom": 10, "magnetic_order": "none"}, "notes_on_the_results": {"notes": ["The cheapest pair is Cd–Zn2 (4.17 Å), whose exchange takes 0.01 eV.", "The mean distance to the atoms that were nearest to each site goes from 2.62 to 2.46 Å with Zn on Cd's site (4 Se) and from 2.45 to 2.62 Å with Cd on Zn2's site (4 Se).", "The crystal's gap in r²SCAN+rVV10 is 1.54 eV, and the swap leaves no level deep in it, and no free electrons or holes.", "A learned potential (PET-OMat) gave DFT its first guesses, and found no other low minimum by pushing the atoms around this pair, leaving aside any in which it goes back. Also relaxed: Cd–Zn1 (5.80 Å), 0.06 eV higher."]}, "run_times": {"this_property": ["The learned potential PET-OMat, relaxations of a supercell with an antisite pair (64 atoms, 2 defect positions): 34 s on 16 vCPUs (AMD EPYC).", "r²SCAN+rVV10 relaxation in a fixed cell, 3 runs (64 atoms, 4 k-points): from 28 s (3 steps) to 33 s (4 steps) on 16 vCPUs (AMD EPYC), summing to 91 s.", "r²SCAN+rVV10 single point, 6 runs (64 atoms): from 38 s (4 k-points, spin-polarised) to 2.2 min (3×3×3 k-mesh) on 16 vCPUs (AMD EPYC), summing to 6.3 min.", "r²SCAN+rVV10 single point, 2 runs (8 atoms): 9 s (32 k-points) and 18 s (216 k-points) on 4 vCPUs (AMD EPYC).", "Together these used 2.3 vCPU-hours.", "Its runs, timed or not, include those on the perfect crystal."]}}